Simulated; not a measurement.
{"formula": "Mn2PtI8", "space_group": "C2/m", "property": "relaxed structure and formation energy", "method": {"name": "r²SCAN+U+rVV10 (U = 1.7 eV on Mn)", "program": "our DFT code", "known_error": "On oxides and halides with a U in our tests, it missed measured formation enthalpies by 0.03 eV per atom and volumes by 2% on average. Its competing phases and elements may have used any of our builds. Put on one zero, their energies agreed within 0.13 meV per atom in nine of ten, but about one magnetic run in fifty ended in another state."}, "notes": ["A learned potential took the relaxation's first steps, and DFT finished it. No distortion of lower symmetry was looked for, except any that an order of spins or orbitals brings, so the crystal may be unstable against one.", "The values with spin–orbit coupling rest on a further run, with no atom moved and the spins started along c. All the others leave it out. In our tests on six compounds, our DFT code and VASP differed by 0.01 eV per atom on average in the coupling's effect on the formation energy.", "The hull is built from a list of measured and predicted phases of these elements, in the same method. Most of those were relaxed by a learned potential and then loosely by DFT, which in a few left the potential's cell as it was.", "The energies of the metals with a U, and of O₂, F₂ and Cl₂, each have a shift that is fitted to measured formation enthalpies.", "A label such as I1 counts that element's sites, in the structure's order.", "The formation energy is relative to Mn's fitted energy, fcc Pt and solid I₂.", "Our list of phases has no other structure of this formula, so none was compared.", "Its gap is called direct or indirect in the zone of the magnetic cell, which is twice as large as the crystal's primitive cell and folds its bands.", "In our tests on five chlorides and bromides, the gap in r²SCAN with a U was up to 1.5 eV too narrow.", "With spin–orbit coupling a gap in r²SCAN+U+rVV10 is usually too narrow, so it needn't be nearer the real one than the gap without.", "r²SCAN+U+rVV10 can choose the wrong magnetic order, or give one to a crystal that really has none."], "caution": "Some of these results are doubtful; see the notes after them.", "values": {"formation_energy_eV_per_atom": -0.472, "energy_above_hull_meV_per_atom": 66, "band_gap_eV": 1.18, "gap_is_direct": false, "least_direct_gap_eV": 1.23, "density_g_per_cm3": 5.3, "volume_Å3_per_atom": 37.59, "magnetic_order": "antiferromagnetic", "kind_of_order_is_decided_in_this_method": true, "net_moment_μB_per_formula_unit": 0.0, "formation_energy_with_spin_orbit_eV_per_atom": -0.454, "band_gap_with_spin_orbit_eV": 0.94, "dimensions_of_bonding": 1, "is_polar": false, "nearest_neighbours_Å": {"Mn–I": 2.65, "Pt–I": 2.7}, "neighbours": {"Mn": "4 I (1 at 2.65, 1 at 2.74 and 2 at 2.76 Å) [MnI₄, with angles of 88, 100, 110 and 124°]", "Pt": "6 I (2 at 2.70 and 4 at 2.71 Å) [PtI₆ octahedron]", "I1": "1 Pt at 2.70 Å and 1 Mn at 2.74 Å (Pt–I–Mn 114°)", "I2": "1 Mn at 2.65 Å", "I3": "1 Pt at 2.71 Å and 1 Mn at 2.76 Å (Pt–I–Mn 90°)"}, "shortest_distances_of_other_pairs_Å": {"Mn–Pt": 3.88}, "lowest_mixture_of_other_formulas": [{"formula": "MnI2", "space_group": "P-3m1", "share_of_atoms": 0.545, "formation_energy_eV_per_atom": -0.848, "structure_is_from": "the Materials Project"}, {"formula": "PtI4", "space_group": "Pbca", "share_of_atoms": 0.455, "formation_energy_eV_per_atom": -0.167, "structure_is_from": "the Materials Project"}], "energy_above_that_mixture_meV_per_atom": 66}, "structure": {"cell": {"a": 14.56, "b": 8.005, "c": 7.1, "beta": 92.24}, "sites": [["Mn", "4i", 0.1554, 0, 0.4563], ["Pt", "2a", 0, 0, 0], ["I", "4i", 0.1656, 0, 0.8419], ["I", "4i", 0.3328, 0, 0.3851], ["I", "8j", 0.0642, 0.2395, 0.2399]], "relaxed_in": "r²SCAN+U+rVV10 (U = 1.7 eV on Mn)", "before_relaxation": {"source": "a calculated one from the Alexandria database", "space_group": "C2/m", "cell": {"a": 14.932, "b": 8.914, "c": 7.139, "beta": 93.5}, "sites": [["Mn", "4i", 0.1579, 0, 0.4442], ["Pt", "2a", 0, 0, 0], ["I", "4i", 0.1575, 0, 0.8243], ["I", "4i", 0.3329, 0, 0.4306], ["I", "8j", 0.0699, 0.2173, 0.2367]]}}, "notes_on_the_results": {"notes": ["Through its 4 I, Mn shares an edge with 1 Pt, and a corner with 1 Pt. Through its 6 I, Pt shares edges with 2 Mn, and corners with 2 Mn.", "The strongest bonds, judged by their lengths, form chains, and the shortest contact between those is I–I at 3.66 Å.", "Occupations of the d shells' natural orbitals, out of 1 for each spin, with U = 1.7 eV on Mn: Mn, majority 1.00 × 4, 0.99 and minority 0.09 × 2, 0.06, 0.03 × 2.", "Its band edges weren't searched for again with spin–orbit coupling, so its gap with that may be too wide."]}, "run_times": {"relaxation_and_ground_state": ["The learned potential PET-OMat, first guess at the structure, which DFT may not use (11 atoms): 10 s on 4 vCPUs (AMD EPYC).", "Our DFT code, r²SCAN+U+rVV10 single point, 5 runs (11 atoms, spin-polarised): from 21 s to 33 s (both of those: 30 k-points, light settings) on 4 vCPUs (Intel Xeon), summing to 2.2 min.", "Our DFT code, r²SCAN+U+rVV10 single point, 17 runs (spin-polarised, light settings): from 12 s (22 atoms, 16 k-points) to 35 s (22 atoms, 32 k-points) on 16 vCPUs, summing to 5.8 min.", "Our DFT code, r²SCAN+U+rVV10 relaxation, 6 runs (spin-polarised): from 11 s (11 atoms, 30 k-points, 2 steps) to 2.0 min (22 atoms, 72 k-points, 2 steps) on 16 vCPUs (Intel Xeon), summing to 3.8 min.", "Our DFT code, r²SCAN+U+rVV10 single point with band energies, 3 runs (22 atoms, spin-polarised): from 39 s (8 k-points, bands at 13 k-points) to 2.7 min (72 k-points, bands at 59 k-points) on 16 vCPUs (Intel Xeon), summing to 4.9 min.", "Our DFT code, r²SCAN+U+rVV10+SOC single point with band energies (22 atoms, 8 k-points, bands at 13 k-points): 52 s on 16 vCPUs (AMD EPYC).", "Together these used 4.3 vCPU-hours."]}}